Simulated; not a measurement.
{"formula": "CuS2", "space_group": "Pnnm", "property": "relaxed structure and formation energy", "method": {"name": "r²SCAN", "program": "dft", "known_error": "On compounds other than oxides and halides in our tests, it missed measured formation enthalpies by 0.06 eV per atom and volumes by 1.6% on average. Its competing phases and elements may have used one too. Put on one zero, their energies agreed within 0.13 meV per atom in nine of ten, but about one magnetic run in fifty ended in another state."}, "notes": ["A learned potential took the relaxation's first steps, and DFT finished it. No distortion of lower symmetry was looked for, except any that an order of spins or orbitals brings, so the crystal may be unstable against one.", "The hull is built from a list of measured and predicted phases of these elements, in the same method. Most of those were relaxed by a learned potential and then loosely by DFT, which in a few left the potential's cell as it was.", "In our tests the cohesive energies of 22 transition metals missed by 0.4 eV per atom on average, and a compound carries its elements' errors in proportion.", "The states at the Fermi level are averaged over about 0.1 eV.", "The formation energy is relative to fcc Cu and orthorhombic S₈."], "structure": {"cell": {"a": 4.701, "b": 5.824, "c": 3.588}, "sites": [["Cu", "2a", 0, 0, 0], ["S", "4g", 0.1722, 0.3956, 0]], "relaxed_in": "r²SCAN", "before_relaxation": {"source": "a calculated one from the Materials Project", "space_group": "Pnnm", "cell": {"a": 4.697, "b": 5.802, "c": 3.592}, "sites": [["Cu", "2a", 0, 0, 0], ["S", "4g", 0.1717, 0.3957, 0]]}}, "values": {"formation_energy_eV_per_atom": -0.188, "energy_above_hull_meV_per_atom": 7, "cohesive_energy_eV_per_atom": 3.46, "band_gap_eV": 0.0, "states_at_fermi_level_per_eV_per_atom": 0.42, "unenhanced_sommerfeld_coefficient_mJ_per_K2_per_mol_of_atoms": 0.99, "density_g_per_cm3": 4.32, "volume_Å3_per_atom": 16.38, "magnetic_order": "none", "dimensions_of_bonding": 3, "is_polar": false, "nearest_neighbours_Å": {"S–S": 2.02, "Cu–S": 2.44}, "neighbours": {"Cu": "6 S at 2.44 Å [CuS₆ octahedron, angles 85 to 95°]", "S": "1 S at 2.02 Å and 3 Cu at 2.44 Å"}, "shortest_distances_of_other_pairs_Å": {"Cu–Cu": 3.59}, "lowest_mixture_of_other_formulas": [{"formula": "CuS", "space_group": "R-3m", "share_of_atoms": 0.667, "formation_energy_eV_per_atom": -0.293, "structure_is_from": "our own calculations"}, {"formula": "S", "share_of_atoms": 0.333}], "energy_above_that_mixture_meV_per_atom": 7}, "measured": ["Measured on CuS2 (Pa-3): band gap 0 eV (a metal, no gap).", "Measured on CuS2 (pyrite, Pa-3): band gap 0 eV (a metal, no gap).", "Measured on CuS2 (pyrite type, Pa-3): density 4.24 g/cm³.", "Measured on CuS2 (P21): volume 15.50 Å³/atom (293 K, diffraction).", "Measured on CuS2 (P21): volume 15.46 Å³/atom (293 K, diffraction)."], "notes_on_the_results": {"notes": ["Through its 6 S, Cu shares edges with 2 Cu, and corners with 8 Cu (Cu–S–Cu 116°).", "The CuS in the mixture lies 8 meV per atom below a measured form, which is in space group P6_3/mmc (COD 9009723).", "Another structure of this formula, a measured one (COD 9000742) in space group Pa-3, lies 3 meV per atom above the crystal, which counts as a tie, and its volume is about 2% smaller.", "The relaxed crystal is itself among the listed phases, one from the Materials Project, and the Materials Project or the COD lists a sample in its space group.", "No lower state came from starting with parallel or opposed spins."]}, "run_times": {"relaxation_and_ground_state": ["r²SCAN single point, 13 runs: from 4 s (6 atoms, 378 k-points, light settings) to 14 s (12 atoms, 168 k-points, spin-polarised, light settings) on 4 vCPUs (AMD EPYC), summing to 2.0 min.", "r²SCAN single point (12 atoms, 150 k-points, spin-polarised, light settings): 6 s on 16 vCPUs (AMD EPYC).", "r²SCAN relaxation (6 atoms, 400 k-points, 5 steps): 7 s on 4 vCPUs (AMD EPYC).", "r²SCAN relaxation (6 atoms, 924 k-points, 5 steps): 12 s on 16 vCPUs (AMD EPYC).", "r²SCAN single point with band energies (6 atoms, 480 k-points, bands at 370 k-points): 7 s on 16 vCPUs (AMD EPYC).", "Together these used 15 vCPU-minutes."]}}